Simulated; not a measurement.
{"series": "Ir adatoms on faces of W", "what_changes": "the face", "about": "These values are gathered from the members' own records, and the series may have further members that aren't given here. A pair of members is compared in the methods that have both. The methods disagree on it if two put it in opposite orders, each by more than any stated margin, and it's otherwise too close to tell if one is within that margin. Signs are counted likewise. A percentage is null where the mean size is within the margin. Agreement between methods doesn't show that they're right.", "quantities": [{"quantity": "barrier for hopping, in the easiest direction, in eV", "methods_and_checks": ["Plane-wave PAW in the DFT code. Sites and paths were searched on a learned potential that was corrected to each member's first method, and were converged in every semilocal one, while any hybrid's values are single points. A barrier for hopping is the highest saddle on the lowest route that was found from the adatom's lowest site to a copy of it, less that site's energy. On flat faces, mostly of metals, r²SCAN+rVV10's barriers have a median error of 26% against 87 measurements, which misses our mark of 20%."], "members": [{"member": "W(100)", "note": "Its own record lists a doubt.", "r²SCAN+rVV10": 1.395, "PBEsol": 1.551, "RPBE": 1.161}, {"member": "W(110)", "r²SCAN+rVV10": 0.925, "PBEsol": 0.911, "RPBE": 0.829}, {"member": "W(211)", "note": "Its own record lists a doubt.", "PBEsol": 0.682, "r²SCAN+rVV10": 0.712, "RPBE": 0.611}], "agreement": {"margin": 0.02, "all methods": {"on_each_member's_sign": {"agree": 3, "disagree": 0}, "on_each_pair's_order": {"agree": 3, "disagree": 0}}, "PBEsol against r²SCAN+rVV10": {"on_each_member's_sign": {"agree": 3, "disagree": 0}, "on_each_pair's_order": {"agree": 3, "disagree": 0}, "mean_difference": 0.0373, "mean_absolute_difference_as_percent_of_the_mean_size": 6.6, "mean_absolute_difference_in_changes_between_members_as_percent_of_their_mean_size": 27.2}, "RPBE against r²SCAN+rVV10": {"on_each_member's_sign": {"agree": 3, "disagree": 0}, "on_each_pair's_order": {"agree": 3, "disagree": 0}, "mean_difference": -0.144, "mean_absolute_difference_as_percent_of_the_mean_size": 14.2, "mean_absolute_difference_in_changes_between_members_as_percent_of_their_mean_size": 20.2}}}, {"quantity": "barrier for hopping, in any other direction, in eV", "methods_and_checks": ["Plane-wave PAW in the DFT code. Sites and paths were searched on a learned potential that was corrected to each member's first method, and were converged in every semilocal one, while any hybrid's values are single points. A barrier for hopping is the highest saddle on the lowest route that was found from the adatom's lowest site to a copy of it, less that site's energy. On flat faces, mostly of metals, r²SCAN+rVV10's barriers have a median error of 26% against 87 measurements, which misses our mark of 20%."], "members": [{"member": "W(100)", "note": "Its own record lists a doubt.", "r²SCAN+rVV10": 1.487, "PBEsol": 1.637, "RPBE": 1.207}, {"member": "W(211)", "note": "Its own record lists a doubt.", "PBEsol": 1.621, "r²SCAN+rVV10": 1.525, "RPBE": 1.209}], "agreement": {"margin": 0.02, "all methods": {"on_each_member's_sign": {"agree": 2, "disagree": 0}, "on_each_pair's_order": {"agree": 0, "disagree": 0, "too_close_to_tell": 1}}, "PBEsol against r²SCAN+rVV10": {"on_each_member's_sign": {"agree": 2, "disagree": 0}, "on_each_pair's_order": {"agree": 0, "disagree": 0, "too_close_to_tell": 1}, "mean_difference": 0.123, "mean_absolute_difference_as_percent_of_the_mean_size": 8.2, "mean_absolute_difference_in_changes_between_members_as_percent_of_their_mean_size": 142.1}, "RPBE against r²SCAN+rVV10": {"on_each_member's_sign": {"agree": 2, "disagree": 0}, "on_each_pair's_order": {"agree": 0, "disagree": 0, "too_close_to_tell": 1}, "mean_difference": -0.298, "mean_absolute_difference_as_percent_of_the_mean_size": 19.8, "mean_absolute_difference_in_changes_between_members_as_percent_of_their_mean_size": 94.7}}}, {"quantity": "barrier for exchange with a surface atom, in eV", "methods_and_checks": ["Plane-wave PAW in the DFT code. Sites and paths were searched on a learned potential that was corrected to each member's first method, and were converged in every semilocal one, while any hybrid's values are single points. In an exchange the adatom takes a surface atom's place, and that atom becomes the adatom. On flat faces, mostly of metals, r²SCAN+rVV10's barriers have a median error of 26% against 87 measurements, which misses our mark of 20%."], "members": [{"member": "W(100)", "note": "Its own record lists a doubt.", "r²SCAN+rVV10": 1.566, "PBEsol": 1.48, "RPBE": 1.48}, {"member": "W(211)", "note": "Its own record lists a doubt.", "PBEsol": 1.785, "r²SCAN+rVV10": 1.855, "RPBE": 1.702}], "agreement": {"margin": 0.02, "all methods": {"on_each_member's_sign": {"agree": 2, "disagree": 0}, "on_each_pair's_order": {"agree": 1, "disagree": 0}}, "PBEsol against r²SCAN+rVV10": {"on_each_member's_sign": {"agree": 2, "disagree": 0}, "on_each_pair's_order": {"agree": 1, "disagree": 0}, "mean_difference": -0.078, "mean_absolute_difference_as_percent_of_the_mean_size": 4.6, "mean_absolute_difference_in_changes_between_members_as_percent_of_their_mean_size": 5.5}, "RPBE against r²SCAN+rVV10": {"on_each_member's_sign": {"agree": 2, "disagree": 0}, "on_each_pair's_order": {"agree": 1, "disagree": 0}, "mean_difference": -0.12, "mean_absolute_difference_as_percent_of_the_mean_size": 7.0, "mean_absolute_difference_in_changes_between_members_as_percent_of_their_mean_size": 23.2}}}, {"quantity": "adsorption energy, in eV", "methods_and_checks": ["Plane-wave PAW in the DFT code. Sites and paths were searched on a learned potential that was corrected to each member's first method, and were converged in every semilocal one, while any hybrid's values are single points. An adsorption energy is from the clean slab and the free atom, and is negative where the atom binds. Against 26 measured adsorption energies of metal atoms, nearly all on metals, r²SCAN+rVV10's median error is 26% (0.53 eV; always guessing the measured median gives 15%), and it binds too strongly in 21. That misses our mark of 10%."], "members": [{"member": "W(100)", "note": "Its own record lists a doubt.", "r²SCAN+rVV10": -8.213, "PBEsol": -9.048, "RPBE": -7.35}, {"member": "W(110)", "r²SCAN+rVV10": -7.855, "PBEsol": -8.526, "RPBE": -7.085}, {"member": "W(211)", "note": "Its own record lists a doubt.", "PBEsol": -8.662, "r²SCAN+rVV10": -7.896, "RPBE": -7.041}], "agreement": {"margin": 0.02, "all methods": {"on_each_member's_sign": {"agree": 3, "disagree": 0}, "on_each_pair's_order": {"agree": 2, "disagree": 1}}, "PBEsol against r²SCAN+rVV10": {"on_each_member's_sign": {"agree": 3, "disagree": 0}, "on_each_pair's_order": {"agree": 3, "disagree": 0}, "mean_difference": -0.757, "mean_absolute_difference_as_percent_of_the_mean_size": 9.5, "mean_absolute_difference_in_changes_between_members_as_percent_of_their_mean_size": 45.8}, "RPBE against r²SCAN+rVV10": {"on_each_member's_sign": {"agree": 3, "disagree": 0}, "on_each_pair's_order": {"agree": 2, "disagree": 1}, "mean_difference": 0.829, "mean_absolute_difference_as_percent_of_the_mean_size": 10.4, "mean_absolute_difference_in_changes_between_members_as_percent_of_their_mean_size": 26.0}}}]}